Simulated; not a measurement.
{"formula": "MgCoCr4O8", "space_group": "F-43m", "property": "phonon spectrum", "method": {"name": "harmonic phonons by finite displacements in r²SCAN+U", "program": "The DFT code for the forces and phonopy 4.13 for the interpolation, with our own scripts for the force constants and sums", "known_error": "In our tests of r²SCAN on magnetic insulators, mostly with a U, the highest optical frequency at Γ, without any longitudinal shift, was typically 1% from the measured one and at worst 35% (17 crystals), and the entropy, which lacks the spins' part, up to 22% too low (4)."}, "notes": ["The force constants are from frozen waves at 6 distinct wavevectors, on a superlattice that is at least 11 Å across.", "Its magnetic state has less symmetry than its space group, as has any distortion that comes with it, which can split modes, and where it makes two kinds of one named point, the softer is listed.", "The LO–TO splitting is from Born charges and ε∞ found by perturbation theory with PBEsol+U, on the crystal as relaxed in PBEsol+U, with a U of 3.32 eV on Co and 2.8 eV on Cr, so the longitudinal modes and the highest frequency are less sure than the rest.", "The optical frequencies at Γ are without the shift of the longitudinal modes.", "The sums over the modes are given whether or not the crystal survives to each temperature, and leave out anharmonicity, thermal expansion and the spins' part.", "An instability between the calculated wavevectors could be missed, as could a weak one to a uniform strain.", "The Debye temperature is that of a Debye spectrum with the same mean frequency, and can lie far from the usual one, which rests on the sound waves.", "The dispersion's lines are in the reciprocal axes of the conventional cell, and run from Γ up to the wave that doubles the primitive cell. A point with * is interpolated, which is least sure for the lowest branches, and can make a real mode imaginary. At ζ = 0 the longitudinal modes have their shift for that direction. The moments make some equivalent directions unlike. Each line is only one of those, and its indices don't say which.", "The remaining notes are on the crystal's structure and ground state.", "In our tests on oxides, the gap in r²SCAN with a U missed measured ones by 0.5 eV on average, and was about as often too wide as too narrow.", "r²SCAN+U can choose the wrong magnetic order, or give one to a crystal that really has none."], "caution": "The crystal's structure or ground state is in some doubt; see the notes after the results.", "values": {"has_imaginary_modes": false, "highest_frequency_cm-1": 703, "optical_frequencies_at_gamma_cm-1": [198, 198, 202, 206, 207, 207, 268, 268, 279, 308, 315, 399, 400, 410, 426, 426, 427, 448, 449, 453, 454, 458, 465, 474, 474, 479, 486, 486, 526, 527, 529, 598, 602, 602, 618, 618, 623, 640, 685], "highest_longitudinal_frequency_at_gamma_cm-1": 703, "frequencies_at_zone_boundary_cm-1": {"L": [110, 112, 153, 158, 192, 192, 222, 229, 250, 271, 280, 298, 309, 313, 316, 381, 386, 424, 425, 436, 437, 452, 454, 459, 463, 465, 472, 474, 489, 490, 543, 544, 548, 571, 584, 588, 607, 610, 632, 636, 686, 702], "X": [144, 144, 158, 159, 198, 216, 216, 246, 262, 262, 267, 281, 281, 324, 357, 357, 378, 398, 433, 434, 446, 454, 458, 458, 460, 464, 477, 478, 481, 482, 564, 566, 570, 575, 577, 579, 604, 604, 647, 650, 657, 663]}, "dispersion_cm-1": {"(ζ, 0, 0)": {"ζ = 0": [0, 0, 0, 198, 201, 202, 206, 207, 207, 268, 268, 279, 308, 315, 400, 405, 411, 426, 426, 427, 448, 449, 453, 454, 458, 465, 474, 479, 486, 486, 526, 527, 529, 556, 600, 602, 607, 618, 623, 640, 685, 697], "ζ = 1/2*": [87, 89, 145, 181, 184, 200, 219, 225, 228, 258, 268, 279, 300, 333, 376, 381, 383, 424, 431, 434, 435, 448, 454, 456, 464, 467, 470, 477, 481, 485, 539, 541, 549, 563, 594, 598, 611, 618, 627, 636, 680, 686], "ζ = 1": [144, 150, 155, 158, 198, 215, 227, 250, 263, 265, 271, 281, 292, 324, 354, 356, 358, 378, 433, 436, 449, 451, 458, 458, 459, 463, 478, 481, 482, 484, 564, 566, 569, 575, 580, 581, 603, 612, 642, 650, 656, 666]}, "(ζ, ζ, 0)": {"ζ = 0": [0, 0, 0, 198, 201, 202, 206, 207, 207, 268, 268, 279, 308, 315, 399, 405, 410, 426, 427, 427, 448, 449, 453, 454, 458, 465, 474, 479, 486, 486, 526, 527, 529, 556, 598, 602, 607, 618, 623, 640, 685, 698], "ζ = 1/2*": [101, 126, 167, 177, 189, 203, 220, 221, 242, 250, 264, 301, 314, 326, 347, 362, 380, 413, 425, 438, 442, 451, 453, 460, 463, 469, 473, 474, 481, 486, 548, 550, 553, 571, 581, 591, 605, 608, 637, 641, 678, 690], "ζ = 1": [144, 144, 158, 159, 198, 216, 216, 246, 262, 262, 267, 281, 281, 324, 357, 357, 378, 398, 433, 434, 446, 454, 458, 458, 460, 464, 477, 478, 481, 482, 564, 566, 570, 575, 577, 579, 604, 604, 647, 650, 657, 663]}, "(ζ, ζ, ζ)": {"ζ = 0": [0, 0, 0, 198, 199, 204, 206, 207, 207, 268, 268, 280, 308, 315, 399, 403, 413, 426, 427, 427, 448, 449, 453, 454, 458, 465, 474, 477, 486, 486, 526, 527, 529, 556, 598, 602, 607, 618, 621, 640, 685, 700], "ζ = 1/4*": [66, 68, 140, 182, 185, 199, 209, 221, 224, 257, 265, 282, 315, 323, 375, 388, 394, 425, 432, 434, 439, 450, 453, 457, 463, 465, 475, 477, 481, 482, 534, 536, 539, 563, 593, 597, 613, 615, 625, 637, 684, 701], "ζ = 1/2": [110, 112, 153, 158, 192, 192, 222, 229, 250, 271, 280, 298, 309, 313, 316, 381, 386, 424, 425, 436, 437, 452, 454, 459, 463, 465, 472, 474, 489, 490, 543, 544, 548, 571, 584, 588, 607, 610, 632, 636, 686, 702]}}, "density_of_states": {"bin_width_cm-1": 40, "percent_of_modes": [0, 1, 2, 3, 6, 8, 6, 5, 4, 5, 7, 19, 5, 6, 9, 7, 4, 2]}, "mean_frequency_cm-1": 414, "mean_frequency_by_element_cm-1": {"Mg": 350, "Co": 216, "Cr": 324, "O": 491}, "debye_temperature_of_the_mean_frequency_K": 793, "widest_gap_cm-1": 33, "branch_groups": [{"branches": 30, "range_cm-1": [0, 492], "kinetic_energy_percent": {"O": 45, "Cr": 36}}, {"branches": 12, "range_cm-1": [525, 703], "kinetic_energy_percent": {"O": 87}}], "zero_point_energy_meV_per_atom": 76.9, "vibrational_free_energy_meV_per_atom": {"50 K": 77, "100 K": 76, "200 K": 71, "298 K": 60, "600 K": -9, "1000 K": -155}, "vibrational_entropy_J_per_K_mol_atoms": {"50 K": 0.4, "100 K": 2.2, "200 K": 8.1, "298 K": 14.3, "600 K": 28.8, "1000 K": 40.8}, "isochoric_heat_capacity_J_per_K_mol_atoms": {"50 K": 1.1, "100 K": 4.8, "200 K": 12.9, "298 K": 17.8, "600 K": 22.8, "1000 K": 24.1}, "isochoric_specific_heat_at_298_K_J_per_g_K": 0.595, "mean_on_site_force_constant_N_per_m": {"Mg": 198, "Co": 194, "Cr": 379, "O": 243}, "rms_displacement_along_one_axis_at_298_K_Å": {"Mg": 0.069, "Co": 0.067, "Cr": 0.057, "O": 0.067}, "rms_displacement_along_one_axis_at_0_K_Å": {"Mg": 0.048, "Co": 0.039, "Cr": 0.035, "O": 0.05}}, "structure": {"cell": {"a": 8.347}, "sites": [["Mg", "4a", 0, 0, 0], ["Co", "4c", 0.25, 0.25, 0.25], ["Cr", "16e", 0.6254, 0.6254, 0.6254], ["O", "16e", 0.3866, 0.3866, 0.3866], ["O", "16e", 0.864, 0.864, 0.864]], "relaxed_in": "r²SCAN+U (U = 2.3 eV on Co and 1 eV on Cr)", "starting_structure": "a calculated one, made by putting other elements into a structure from the Materials Project or the Crystallography Open Database and relaxing it with the learned potential PET-OMat"}, "ground_state": {"method": "r²SCAN+U", "program": "dft", "energy_above_hull_meV_per_atom": 1, "magnetic_order": "antiferromagnetic"}, "notes_on_the_results": {"notes": ["The zone's boundary is listed only where a wave doubles the cell. The softest mode there has 53% of its kinetic energy on Cr, 31% on O and 14% on Co, and moves the atoms mostly across the wavevector.", "The forces are those of its calculated antiferromagnetic order at 0 K.", "The remaining notes are on the crystal's structure and ground state.", "In rougher runs, whose k-points may differ, another magnetic order lies only 0.5 meV per Co or Cr atom above the one that is given, and has a gap in r²SCAN+U that is about 0.3 eV narrower.", "In its magnetic order, a distortion strains the crystal by up to 0.5% and shifts atoms by up to 0.02 Å, which is averaged out in the structure that is given."]}, "run_times": {"this_property": ["r²SCAN+U single point, 210 runs (spin-polarised): from 26 s (28 atoms, 64 k-points) to 4.3 min (56 atoms, 32 k-points) on 16 vCPUs, summing to 6.1 h.", "PBEsol+U single point, 2 runs (28 atoms, 32 k-points, spin-polarised): 39 to 65 s each on 4 vCPUs (Intel Xeon).", "PBEsol+U single point (28 atoms, 192 k-points, spin-polarised): 47 s on 16 vCPUs (Intel Xeon).", "PBEsol+U search for the lowest filling of the orbitals (28 atoms, 15 k-points, spin-polarised, light settings): 2.1 min on 4 vCPUs (Intel Xeon).", "PBEsol+U relaxation (28 atoms, 32 k-points, spin-polarised, 5 steps): 29 s on 16 vCPUs (Intel Xeon).", "PBEsol+U single point with band energies, 3 runs (28 atoms, 192 k-points, spin-polarised): from 61 s (bands at 33 k-points) to 81 s (bands at 43 k-points) on 16 vCPUs (Intel Xeon), summing to 3.7 min.", "PBEsol+U DFPT permittivity and Born charges with their ground state (28 atoms, 64 k-points, further k-points of its own for the field's response, spin-polarised): 1.8 min on 16 vCPUs (Intel Xeon).", "phonopy, phonon spectrum and thermal properties from given force constants (14 atoms): 6 s on 4 vCPUs (AMD EPYC).", "phonopy, phonon density of states from given force constants (14 atoms): 3 s on 4 vCPUs (AMD EPYC).", "phonopy, phonon dispersion from given force constants (14 atoms): 1 s on 4 vCPUs (AMD EPYC).", "Together these used 100 vCPU-hours."]}}